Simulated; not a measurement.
{"formula": "Fe2Ni9Zn", "space_group": "P4/mmm", "property": "relaxed structure and formation energy", "method": {"name": "r²SCAN", "program": "dft", "known_error": "On magnetic metals in our tests, it missed measured formation enthalpies by 0.08 eV per atom and volumes by 2% on average. Its competing phases and elements may have used any of our builds. Put on one zero, their energies agreed within 0.13 meV per atom in nine of ten, but about one magnetic run in fifty ended in another state."}, "notes": ["A learned potential took the relaxation's first steps, and DFT finished it. No distortion of lower symmetry was looked for, except any that an order of spins or orbitals brings, so the crystal may be unstable against one.", "The hull is built from a list of measured and predicted phases of these elements, in the same method. Most of those were relaxed by a learned potential and then loosely by DFT, which in a few left the potential's cell as it was.", "In our tests the cohesive energies of 22 transition metals missed by 0.4 eV per atom on average, and a compound carries its elements' errors in proportion.", "The states at the Fermi level are averaged over about 0.1 eV.", "A label such as Ni1 counts that element's sites, in the structure's order.", "The formation energy is relative to ferromagnetic bcc Fe, ferromagnetic fcc Ni and hcp Zn.", "Our list of phases has no other structure of this formula, so none was compared.", "r²SCAN puts the magnetic metals Cr, Fe and Co too low in energy beside many of their compounds, so one that has been made can seem unstable, most of all where that element is among its competing phases. In our tests, the formation energies of CoSb, Co₂P, Zr₂Co, HfCo₂, FeGe, FeSi and Cr₃Si lay about 0.1 to 0.2 eV per atom above measured ones, but those of Pt's alloys with Cr or Fe (CrPt₃, FePt, FePt₃ and Fe₃Pt) lay about as far below.", "r²SCAN can give a metal moments that are too large, or that the real one lacks, and can choose the wrong order."], "values": {"formation_energy_eV_per_atom": -0.133, "energy_above_hull_meV_per_atom": 0, "cohesive_energy_eV_per_atom": 4.52, "band_gap_eV": 0.0, "states_at_fermi_level_per_eV_per_atom": 0.46, "unenhanced_sommerfeld_coefficient_mJ_per_K2_per_mol_of_atoms": 1.09, "density_g_per_cm3": 8.97, "volume_Å3_per_atom": 10.89, "magnetic_order": "ferromagnetic", "kind_of_order_is_decided_in_this_method": true, "net_moment_μB_per_formula_unit": 11.72, "dimensions_of_bonding": 3, "is_polar": false, "nearest_neighbours_Å": {"Fe–Ni": 2.45, "Ni–Ni": 2.47, "Ni–Zn": 2.49}, "neighbours": {"Fe": "12 Ni (4 at 2.45, 4 at 2.49 and 4 at 2.50 Å) [cuboctahedron]", "Ni1": "4 Zn at 2.49 Å and 8 Ni at 2.51 Å [cuboctahedron]", "Ni2": "8 Ni (4 at 2.47 and 4 at 2.49 Å) and 4 Fe at 2.50 Å [cuboctahedron]", "Ni3": "8 Ni at 2.47 Å and 4 Fe at 2.49 Å [cuboctahedron]", "Ni4": "2 Fe at 2.45 Å, 8 Ni (2 at 2.47, 4 at 2.49 and 2 at 2.51 Å) and 2 Zn at 2.51 Å [cuboctahedron]", "Zn": "12 Ni (4 at 2.49 and 8 at 2.51 Å) [cuboctahedron]"}, "shortest_distances_of_other_pairs_Å": {"Fe–Zn": 3.49, "Fe–Fe": 3.52, "Zn–Zn": 3.52}, "lowest_mixture_of_other_formulas": [{"formula": "Fe3Ni12Zn", "space_group": "P4/mmm", "share_of_atoms": 0.821, "formation_energy_eV_per_atom": -0.133, "structure_is_from": "Alexandria"}, {"formula": "FeNi8", "space_group": "I4/mmm", "share_of_atoms": 0.115, "formation_energy_eV_per_atom": -0.06, "structure_is_from": "Alexandria"}, {"formula": "NiZn", "space_group": "P4/mmm", "share_of_atoms": 0.064, "formation_energy_eV_per_atom": -0.254, "structure_is_from": "the Materials Project"}], "energy_above_that_mixture_meV_per_atom": -1}, "structure": {"cell": {"a": 3.524, "c": 10.518}, "sites": [["Fe", "2g", 0, 0, 0.3318], ["Ni", "1c", 0.5, 0.5, 0], ["Ni", "2e", 0, 0.5, 0.5], ["Ni", "2h", 0.5, 0.5, 0.3348], ["Ni", "4i", 0, 0.5, 0.1698], ["Zn", "1a", 0, 0, 0]], "relaxed_in": "r²SCAN", "before_relaxation": {"source": "a calculated one from the Alexandria database", "space_group": "P4/mmm", "cell": {"a": 3.557, "c": 10.634}, "sites": [["Fe", "2g", 0, 0, 0.3322], ["Ni", "1c", 0.5, 0.5, 0], ["Ni", "2e", 0, 0.5, 0.5], ["Ni", "2h", 0.5, 0.5, 0.335], ["Ni", "4i", 0, 0.5, 0.1711], ["Zn", "1a", 0, 0, 0]]}}, "notes_on_the_results": {"notes": ["The relaxed crystal is itself among the listed phases, one from Alexandria."]}, "run_times": {"relaxation_and_ground_state": ["The learned potential PET-OMat, first guess at the structure, which DFT may not use (12 atoms): 8 s on 4 vCPUs (Intel Xeon).", "r²SCAN single point, 7 runs (12 atoms): from 11 s (324 k-points, light settings) to 26 s (324 k-points, spin-polarised, light settings) on 4 vCPUs (AMD EPYC), summing to 2.2 min.", "r²SCAN single point, 13 runs (spin-polarised): from 12 s (24 atoms, 162 k-points, light settings) to 74 s (48 atoms, 96 k-points, light settings) on 16 vCPUs (AMD EPYC), summing to 6.6 min.", "r²SCAN relaxation, 3 runs (spin-polarised, 5 steps): from 16 s (12 atoms, 288 k-points) to 33 s (24 atoms, 144 k-points) on 16 vCPUs (AMD EPYC), summing to 74 s.", "r²SCAN single point with band energies (12 atoms, 726 k-points, bands at 164 k-points, spin-polarised): 27 s on 16 vCPUs (AMD EPYC).", "Together these used 2.4 vCPU-hours."]}}